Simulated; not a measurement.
{"formula": "InAl3P4", "space_group": "P-43m", "property": "barrier to an ion's migration", "of": {"ion": "P", "charge": -3, "mechanism": "vacancy", "path": "the easiest"}, "method": {"name": "r²SCAN in a supercell, on paths from nudged elastic bands in the learned potential PET-MAD", "program": "The DFT code, with UPET 0.3.1 and ASE 3.30 for the paths", "known_error": "Ions with a charge of over 2, whose supercells err more, weren't tested against measurements, but plain r²SCAN missed 15 measured barriers of other vacancies by 0.12 eV on average."}, "notes": ["The remaining notes are on the crystal's structure and ground state.", "The gap in r²SCAN is typically 20 to 30% too narrow, by our tests."], "values": {"barrier_eV": null}, "structure": {"cell": {"a": 5.58}, "sites": [["In", "1a", 0, 0, 0], ["Al", "3c", 0, 0.5, 0.5], ["P", "4e", 0.261, 0.261, 0.261]], "relaxed_in": "r²SCAN", "starting_structure": "an ordered model of a disordered alloy, made by putting other elements into a structure from the Materials Project or the Crystallography Open Database and relaxing it with the learned potential PET-OMat"}, "ground_state": {"method": "r²SCAN", "program": "dft", "energy_above_hull_meV_per_atom": 12, "magnetic_order": "none"}, "notes_on_the_results": {"notes": ["No barrier is given, since with the charge of P as a simple ion, the vacancy's supercell has no gap left, so either that isn't its charge or the supercell is too small.", "The search ran in the learned potential PET-MAD, in a supercell of 64 atoms that repeats every 11.2 Å, with the crystal's lattice held. The vacancy is made by removing P³⁻, against a uniform background charge. A real vacancy may take a lower charge than that.", "Energies are counted from the vacancy's lowest form, and the potential's values, in the same supercell, are in brackets. Those come from structures that the potential relaxed and DFT didn't. The hop calculated in r²SCAN is one of 3.95 Å along ⟨110⟩, with its saddle at 0.26 eV (2.84).", "DFT's steps broke off before they had settled the saddle at 0.26 eV, so that energy is only the last step's, and is no result. The potential's own energies, on structures that it relaxed and DFT didn't, give 2.84 eV in this supercell. Taken as they stand, DFT's give a path in all three directions at 0.26 eV. That figure comes from a run that broke down, so it is no result.", "In the supercell the potential has 2.84 eV for the saddle that limits its own easiest path, and on the same structures, with no atom moved, a second potential, PET-OMat, has 2.52 eV."]}, "run_times": {"this_property": ["The learned potential PET-MAD, relaxations and nudged elastic bands for a vacancy's hops (63 atoms, at least 3 paths, minima and saddles relaxed again with 255 atoms): 1.9 min on 16 vCPUs (Intel Xeon).", "The learned potential PET-MAD, finite-difference Hessian to precondition DFT's steps, 2 runs (63 atoms): 39 s each on 4 vCPUs (Intel Xeon).", "r²SCAN single point, 13 runs (63 atoms, 1 k-point, charged cell): 18 to 21 s each on 4 vCPUs (AMD EPYC), summing to 4.2 min.", "Together these used 52 vCPU-minutes."]}}